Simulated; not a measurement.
{"formula": "AgVO2(IO3)2", "space_group": "Pccn", "property": "relaxed structure and ground state", "method": {"name": "PBE", "program": "dft", "in_general": "The crystal is relaxed with density functional theory in a plane-wave PAW code, using PBE, a GGA functional, with spin. DFT starts from a learned potential's guess (PET-MAD or PET-OMat) where that lies near the starting structure, and from the starting structure too where the guess goes far. A few collinear magnetic orders are tried wherever a moment survives, and the relaxation keeps the starting symmetry unless such an order lowers it. All this is at 0 K, for perfectly ordered crystals, without zero-point energy, spin–orbit coupling, a Hubbard U or long-range dispersion forces."}, "structure": {"cell": {"a": 10.79, "b": 18.996, "c": 14.182}, "sites": [["Ag", "8e", 0.2296, 0.1461, 0.2459], ["Ag", "8e", 0.2483, 0.1375, 0.0068], ["V", "8e", 0.2245, 0.6107, 0.2378], ["V", "8e", 0.2298, 0.6148, 0.993], ["I", "8e", -0.0046, 0.515, 0.3785], ["I", "8e", 0.0146, 0.2126, 0.6248], ["I", "8e", 0.0232, 0.7025, 0.6224], ["I", "8e", 0.0435, 0.0107, 0.3735], ["O", "8e", 0.0819, 0.1234, 0.6213], ["O", "8e", 0.0947, 0.096, 0.1196], ["O", "8e", 0.0931, 0.1328, 0.8832], ["O", "8e", 0.1123, 0.0984, 0.3796], ["O", "8e", 0.1074, 0.2412, 0.73], ["O", "8e", 0.1153, 0.6666, 0.7245], ["O", "8e", 0.1076, 0.2493, 0.0281], ["O", "8e", 0.1022, 0.5375, 0.2742], ["O", "8e", 0.1108, 0.5298, 0.4739], ["O", "8e", 0.1289, 0.6746, 0.5248], ["O", "8e", 0.1182, 0.6696, 0.017], ["O", "8e", 0.128, 0.528, 0.9792], ["O", "8e", 0.1349, 0.5218, 0.7734], ["O", "8e", 0.132, 0.676, 0.2243], ["O", "8e", 0.2436, 0.6258, 0.874], ["O", "8e", 0.2439, 0.5772, 0.1254]], "relaxed_in": "PBE", "starting_structure": "a measured one from the Crystallography Open Database", "before_relaxation": {"space_group": "Pccn", "cell": {"a": 10.709, "b": 17.599, "c": 14.286}, "sites": [["Ag", "8e", 0.2408, 0.135, 0.2419], ["Ag", "8e", 0.2472, 0.1305, 0.0127], ["V", "8e", 0.2363, 0.605, 0.2347], ["V", "8e", 0.2375, 0.6113, 0.9906], ["I", "8e", 0.0036, 0.5125, 0.3763], ["I", "8e", 0.014, 0.217, 0.6242], ["I", "8e", 0.0176, 0.7065, 0.6231], ["I", "8e", 0.0403, 0.0181, 0.3755], ["O", "8e", 0.0689, 0.1196, 0.6229], ["O", "8e", 0.0716, 0.1034, 0.1226], ["O", "8e", 0.1015, 0.1341, 0.8796], ["O", "8e", 0.1036, 0.1126, 0.3793], ["O", "8e", 0.107, 0.2466, 0.7253], ["O", "8e", 0.1085, 0.6657, 0.7213], ["O", "8e", 0.1101, 0.2498, 0.0274], ["O", "8e", 0.112, 0.5272, 0.2759], ["O", "8e", 0.1161, 0.5231, 0.4722], ["O", "8e", 0.1189, 0.6729, 0.5283], ["O", "8e", 0.1263, 0.6679, 0.024], ["O", "8e", 0.1288, 0.5194, 0.9771], ["O", "8e", 0.1345, 0.5142, 0.778], ["O", "8e", 0.1404, 0.674, 0.2209], ["O", "8e", 0.242, 0.6294, 0.8755], ["O", "8e", 0.2495, 0.5663, 0.1263]]}}, "values": {"volume_Å3_per_atom": 15.14, "density_g_per_cm3": 4.94, "formation_energy_eV_per_atom": -0.825, "band_gap_eV": 1.3, "least_direct_gap_eV": 1.3, "magnetic_order": "none"}, "measured": ["The calculation began from the structure of COD 7024505 (Sun et al., Dalton transactions (Cambridge, England : 2003), 2010, doi:10.1039/b917907k)."], "notes_on_the_results": {"notes": ["Relaxed AgVO₂(IO₃)₂: space group Pccn, 192 atoms in the primitive cell, 15.14 Å³ per atom, 4.94 g/cm³", "Neighbours: Ag1 has 6 O at 2.45 to 2.74 Å [distorted AgO₆ trigonal prism]. Ag2 has 6 O at 2.43 to 2.67 Å [distorted AgO₆ trigonal prism]. V1 and V2 have 6 O (2 at 1.60 to 1.73, 3 at 1.95 to 2.04 and 1 at 2.33 to 2.37 Å, the nearest two 101 to 104° apart) [VO₆ octahedron, uneven bonds, angles 77 to 104°]. I1, I2, I3 and I4 have 3 O at 1.82 to 1.92 Å [IO₃ trigonal pyramid]. O1, O2, O4, O5 and O7 have 1 I at 1.82 to 1.88 Å and 2 Ag at 2.44 to 2.73 Å. O3 has 1 I at 1.83 Å and 2 Ag at 2.43 and 2.74 Å. O6, O8, O10 and O12 have 1 I at 1.87 to 1.92 Å and 1 V at 1.95 to 2.04 Å (I–O–V 131 to 144°). O9 and O13 have 1 I at 1.83 to 1.86 Å and 1 V at 2.33 to 2.37 Å (I–O–V 132 to 140°). O11 and O14 have 1 V at 1.60 to 1.63 Å. O15 has 2 V at 1.71 and 1.98 Å (164° apart). O16 has 2 V at 1.73 and 2.01 Å (136° apart). The shortest Ag–Ag distance is 3.40 Å and V–V 3.47 Å.", "DFT ends in this structure both from the starting structure and from a learned potential's guess.", "Formation energy: −0.825 eV per atom, from fcc Ag (space group Fm-3m), bcc V (space group Im-3m), solid I₂ (space group Cmce) and O₂ molecules.", "Magnetism: no moments survive from a start with parallel spins.", "Band gap (PBE): 1.30 eV, direct, at Γ."]}, "run_times": {"this_calculation": ["The learned potential PET-OMat, first guess at the structure, which DFT may not use (192 atoms): 44 s on 4 vCPUs (AMD EPYC).", "PBE single point, 3 runs (192 atoms): from 2.9 min to 7.4 min (both of those: 4 k-points, spin-polarised) on 16 vCPUs (Intel Xeon), summing to 15 min.", "PBE relaxation, 3 runs (192 atoms, 4 k-points): from 63 s (2 steps) to 5.3 min (8 steps) on 16 vCPUs, summing to 9.4 min.", "PBE single point with band energies, 2 runs (192 atoms, 4 k-points): 96 s (bands at 5 k-points) and 6.2 min (bands at 20 k-points) on 16 vCPUs (Intel Xeon).", "Together these used 8.5 vCPU-hours."]}}